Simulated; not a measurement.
{"formula": "C14H22", "space_group": "P2_1/c", "property": "Bader charges", "method": {"name": "r²SCAN+rVV10, with Bader's analysis of the density", "program": "our DFT code", "known_error": "In our tests on over 100 crystals, our DFT code's and VASP's mean charges of an element differed by 0.01 e in the median, and by about 0.3 e at most, in perchlorates, where our DFT code's match a calculation with all the electrons."}, "notes": ["Sites are numbered by element in the order of the structure's list, and are given only where an element's atoms differ by 0.05 e or more.", "A Bader charge is not an oxidation state: in a salt it's usually smaller, and in an alloy it also counts how the atoms share the space.", "Our own script averages the atoms' charges, and gives any maximum of the density on a bond between two like atoms of a non-metal or metalloid to those atoms.", "The remaining notes are on the crystal's structure and ground state.", "In a crystal of molecules, the gap in r²SCAN+rVV10 was typically 35 to 45% narrower than by G₀W₀ in our tests."], "values": {"mean_charges_e": {"C": -0.01, "H": 0.01}, "charges_of_unlike_sites_e": {"C1": -0.03, "C2": -0.03, "C3": 0.1, "C4": -0.06, "C5": -0.02, "C6": -0.06, "C7": -0.02}, "mean_basin_volumes_Å3": {"C": 9.5, "H": 6.9}}, "structure": {"cell": {"a": 6.209, "b": 9.784, "c": 10.804, "beta": 118.93}, "sites": [["C", "4e", 0.0493, 0.0977, 0.1086], ["C", "4e", 0.1136, 0.7376, 0.2568], ["C", "4e", 0.1097, 0.2025, 0.2252], ["C", "4e", 0.1896, 0.5529, 0.4825], ["C", "4e", 0.2016, 0.1655, 0.689], ["C", "4e", 0.2368, 0.0426, 0.0879], ["C", "4e", 0.312, 0.1469, 0.3672], ["H", "4e", 0.0608, 0.6883, 0.6715], ["H", "4e", 0.0634, 0.1248, 0.5868], ["H", "4e", 0.1845, 0.6469, 0.2292], ["H", "4e", 0.2383, 0.0886, 0.7702], ["H", "4e", 0.2621, 0.7173, 0.8526], ["H", "4e", 0.255, 0.051, 0.3945], ["H", "4e", 0.3433, 0.5928, 0.4726], ["H", "4e", 0.3714, 0.1826, 0.6844], ["H", "4e", 0.3477, 0.221, 0.4506], ["H", "4e", 0.4255, 0.0742, 0.156], ["H", "4e", 0.4845, 0.1289, 0.3658]], "relaxed_in": "r²SCAN+rVV10", "starting_structure": "a measured one from the Crystallography Open Database"}, "ground_state": {"method": "r²SCAN+rVV10", "program": "our DFT code", "energy_above_hull_meV_per_atom": 66, "magnetic_order": "none"}, "notes_on_the_results": {"notes": ["The remaining notes are on the crystal's structure and ground state.", "Its volume ends 7% smaller than in the measured structure from which it began. The calculation leaves out thermal and zero-point expansion."]}, "run_times": {"this_property": ["Our DFT code, r²SCAN+rVV10 single point with Bader charges (72 atoms, 72 k-points): 24 s on 16 vCPUs (AMD EPYC)."]}}